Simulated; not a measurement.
{"formula": "LiAm2O3", "space_group": "Immm", "property": "plasma frequency and Fermi velocity", "method": {"name": "r²SCAN", "program": "The DFT code and BoltzTraP2 26.3.1", "known_error": "In our tests on 28 metals, its plasma frequencies missed the measured ones by 13% in the median and were mostly too high, most of all in the magnets Fe and FeSn, at 1.7 and 2.6 times the measured."}, "notes": ["BoltzTraP2 interpolated the bands from 2800 irreducible k-points. The sums over the Fermi surface are at 300 K, without spin–orbit coupling. The plasma frequency is Drude's, unscreened. All electrons are taken to have one mean free path λ, which isn't calculated. Correlations that make electrons heavier are left out.", "In reality an actinide's 5f bands are much changed by spin–orbit coupling and by correlation, which are left out, so these figures are only a rough guide wherever those bands reach the Fermi level.", "These are the figures of the magnetic order that is given, and can change much with that order.", "The remaining notes are on the crystal's structure and ground state.", "Nearly all the compounds of Am from which the hull is built are copies of like elements' compounds, so a missing competing phase is likelier than usual.", "A partly filled 5f shell has several states in r²SCAN, and a calculation can end in one that is up to 0.1 eV per atom above the lowest, with another gap and another ranking of the magnetic orders. In our tests, r²SCAN's volumes for metals with moments on americium ran from 4 to 15% too large. In our tests against measurement, r²SCAN bound trivalent americium too weakly, by about 0.8 eV for each Am atom, and tetravalent by 0.4. So it can make americium divalent where it really isn't.", "The ground state's moments on americium are the spins alone, without the orbital moments that spin–orbit coupling brings. In trivalent americium, the usual kind, the orbital moment cancels the spin, so americium may really have no moment.", "DFT can miss strong correlation in the 5f bands of americium, so the real states at the Fermi level may be quite different.", "Without a U, r²SCAN can turn an insulating oxide or halide with moments into a metal.", "r²SCAN can give a metal moments that are too large, or that the real one lacks, and can choose the wrong order."], "caution": "The crystal's structure or ground state is in some doubt; see the notes after the results.", "values": {"plasma_frequency_eV": 1.23, "rms_fermi_velocity_1e5_m_per_s": 1.08, "resistivity_times_mean_free_path_1e-16_ohm_m2": 39.1, "lowest_plasma_frequency_eV": 0.79, "highest_plasma_frequency_eV": 1.53, "resistivity_times_mean_free_path_along_best_axis_1e-16_ohm_m2": 27.5, "resistivity_times_mean_free_path_along_worst_axis_1e-16_ohm_m2": 70.4, "spin_polarisation_of_current_percent": 100}, "structure": {"cell": {"a": 3.337, "b": 3.736, "c": 12.889}, "sites": [["Li", "2a", 0, 0, 0], ["Am", "4i", 0, 0, 0.356], ["O", "2d", 0.5, 0, 0.5], ["O", "4i", 0, 0, 0.1689]], "relaxed_in": "r²SCAN", "starting_structure": "a guess, made by putting other elements into another crystal's structure, with its cell estimated from like compounds, by learned potentials and a fit to DFT's volumes"}, "ground_state": {"method": "r²SCAN", "program": "dft", "energy_above_hull_meV_per_atom": 4, "magnetic_order": "ferromagnetic", "kind_of_order_is_decided_in_this_method": false}, "notes_on_the_results": {"notes": ["The plasma frequency is 1.53 eV along b, 1.26 along a and 0.79 along c, with a root mean square of 1.23.", "The resistivity times λ is 27.5 × 10⁻¹⁶ Ω m² along b, 38.2 along a and 70.4 along c, with a harmonic mean of 39.1.", "The mean plasma frequency is 1.23 eV for the majority spin and 0.00 eV for the minority spin, which add in squares. In these sums the two spins have 0.66 and 0.00 states per eV and atom. With one relaxation time, the current's spin polarisation is 100%, in favour of the majority spin.", "The remaining notes are on the crystal's structure and ground state.", "The magnetic order is undecided, since the lowest states are too close to rank with confidence.", "Spin–orbit coupling takes the ground state's density of states at the Fermi level from 0.67 to 0.84 per eV per atom. So large a change may come from a sharp peak, and is then unreliable."]}, "run_times": {"this_property": ["r²SCAN single point with band energies, 11 runs (6 atoms, 1,200 k-points, spin-polarised): from 31 s (bands at 166 k-points) to 57 s (bands at 420 k-points) on 16 vCPUs (Intel Xeon), summing to 7.7 min.", "BoltzTraP2, band interpolation and Boltzmann transport, 4 runs (6 atoms, 9 bands): from 8 s (166 irreducible k-points) to 58 s (2,800 irreducible k-points) on 4 vCPUs (AMD EPYC), summing to 90 s.", "Together these used 2.2 vCPU-hours."]}}